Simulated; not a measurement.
{"formula": "Bi6SiTe10", "space_group": "R-3m", "property": "point defect", "of": {"defect": "Bi vacancy", "site": ["Bi", "6c", 0, 0, 0.2984]}, "method": {"name": "HSE06 supercell at one k-point, with the atoms held where r²SCAN+rVV10 left them after a search in PBEsol, and corrected for its size", "program": "VASP 6.6.1, with our DFT code for the band gap and the permittivities, and pydefect 0.10.1 for the correction"}, "notes": ["The remaining notes are on the crystal's structure and ground state.", "Without spin–orbit coupling, the gap in r²SCAN+rVV10 of a compound of Pb, Bi or Po can be far wider than the real one, as it is in PbTe and Bi₂Te₃.", "With spin–orbit coupling a gap in r²SCAN+rVV10 is usually too narrow, so it needn't be nearer the real one than the gap without."], "caution": "Some of these results are doubtful; see the notes after them.", "structure": {"cell": {"a": 4.353, "c": 104.715}, "sites": [["Bi", "6c", 0, 0, 0.2368], ["Bi", "6c", 0, 0, 0.2984], ["Bi", "6c", 0, 0, 0.4692], ["Si", "3a", 0, 0, 0], ["Te", "6c", 0, 0, 0.0515], ["Te", "6c", 0, 0, 0.1162], ["Te", "6c", 0, 0, 0.181], ["Te", "6c", 0, 0, 0.3482], ["Te", "6c", 0, 0, 0.4133]], "relaxed_in": "r²SCAN+rVV10", "starting_structure": "a guess, made by putting other elements into another crystal's structure, and relaxing or resizing it with learned potentials"}, "values": {"host_band_gap_eV": 0.91, "stable_charges": null, "transition_levels": [{"charges": "+1/-1", "above_valence_band_eV": null, "below_conduction_band_eV": null}]}, "ground_state": {"method": "r²SCAN+rVV10", "program": "our DFT code", "energy_above_hull_meV_per_atom": 53, "magnetic_order": "none"}, "notes_on_the_results": {"notes": ["By its imaginary polar vibration the perfect crystal would distort at 0 K, and these numbers are for the undistorted form.", "Charges from +3 to −1 were calculated, in a supercell of 68 atoms whose images lie 8.7 Å apart. There, at one mean-value k-point, away from Γ, VASP relaxed 21 defect structures with PBEsol, and then, with r²SCAN+rVV10, the best at each charge that the defect held. A relaxation stops, often at its first step in the second functional, once it is predicted to gain under 4 meV more in the first or 8 meV in the second, and that gain is counted. One that runs out of steps may have up to 50 meV left. The size correction (after Kumagai and Oba) uses a static permittivity taken as 27 to over 200 by axis. In our DFT code's perturbation theory with r²SCAN a polar vibration is imaginary, at 36i cm⁻¹, so the crystal has no static permittivity of its own, and that vibration is taken as real and very soft. Of three sites it is on the one that is lowest at a charge of +1, by 0.57 and 0.76 eV in PBEsol. Its other charges were started only there, and on another site its levels may differ.", "VASP then ran HSE06 on two of the defect's structures and on the perfect cell, with the atoms held. Those are the states that were stable in r²SCAN or might become so, and the hybrid hasn't tested any other charge. The valence-band top is the perfect cell's highest level, moved by r²SCAN's step from its k-point to the true top, and the gap of 0.9 eV is HSE06's by our DFT code. Spin–orbit coupling is left out, and may narrow that gap by up to about 1 eV.", "As the Fermi level rises through the gap, the defect's charge seems to go from +1 to −1. (+1/−1) isn't settled: at a charge of 0, the search for a trapped hole found only one that has at most a quarter of its orbital on any one atom, and whose depth this method can't give. Whatever that state's energy, the charges +1 and −1 cross 0.33 eV above the valence-band top and 0.58 eV below the conduction-band bottom, so the acceptor level is at least that deep. The charge of +1 may not be stable at all, since the state at a charge of 0 may lie lower.", "Counting from the valence-band top, the study from r²SCAN+rVV10's energies, in the same gap, has (+1/−1) unsettled at 0.33 eV. Not all of that study's levels are settled.", "At a charge of +1, one Te atom nearby moves 2.6 Å, into the empty site, and then has 4 Te at 2.90 to 3.20 Å. At a charge of −1, one Te atom nearby moves 1.4 Å towards the site, and then has 1 Te at 2.75 Å and 1 Bi at 3.11 Å.", "At a charge of +3 at least one starting structure didn't settle, or rearranged the whole cell, and is left out.", "At a charge of +1 it has in effect become Te on Bi's site beside a vacancy of Te. No barrier to that change was calculated, so a plain vacancy may persist, with other levels. Only the nearest neighbours are listed, so longer bonds may be left out.", "The remaining notes are on the crystal's structure and ground state.", "Spin–orbit coupling takes the ground state's density of states at the Fermi level from 0.00 to 0.02 per eV per atom."], "on_the_method": {"known_error": "This sort of defect wasn't checked systematically, but donors' levels deeper than 0.1 eV were 0.3 eV from measured ones on average, and anion vacancies' 0.5 eV."}}, "run_times": {"this_property": ["Our DFT code, r²SCAN single point, 2 runs (17 atoms): 22 s (49 k-points) and 29 s (100 k-points) on 4 vCPUs (AMD EPYC).", "Our DFT code, r²SCAN single point with band energies (17 atoms, 49 k-points, bands at 35 k-points): 15 s on 16 vCPUs (AMD EPYC).", "Our DFT code, r²SCAN single point with band energies (17 atoms, 49 k-points, bands at 3 k-points): 21 s on 4 vCPUs (AMD EPYC).", "Our DFT code, HSE06 single point with band energies (17 atoms, 49 k-points, bands at 5 k-points): 4.1 min on 32 vCPUs (AMD EPYC).", "Our DFT code, r²SCAN single point with band energies (17 atoms, 49 k-points, bands at 4 k-points): 20 s on 4 vCPUs (AMD EPYC).", "Our DFT code, r²SCAN DFPT Γ-point phonons, permittivity and Born charges with their ground state (17 atoms, 100 k-points, 675-point k-mesh for the density and further k-points of its own for the field's response): 7.9 min on 16 vCPUs (AMD EPYC).", "Our DFT code, r²SCAN DFPT Γ-point phonons with their ground state (17 atoms, 361 k-points): 9.5 min on 16 vCPUs (AMD EPYC).", "pydefect, finite-size charge corrections, 55 runs: 2 to 7 s each on 4 vCPUs, summing to 3.7 min.", "Its runs, timed or not, include those on the perfect crystal, and the semilocal search for the defect's structures."]}}